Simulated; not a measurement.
{"formula": "In6Se7", "space_group": "P2_1/m", "property": "point defect", "of": {"defect": "Sb on Se's site", "site": ["Se", "2e", 0.2429, 0.25, 0.2262]}, "method": {"name": "r²SCAN+rVV10 supercell at one k-point, searched from several starting structures in PBEsol, corrected for its size, and set against HSE06's band edges", "program": "VASP 6.6.1, with our DFT code for the band edges and the permittivity, and pydefect 0.10.1 for the correction", "known_error": "Twenty-four acceptors' levels were 0.26 eV from measured ones on average, and mostly too deep; formation energies were 0.5 eV off for Schottky and Frenkel pairs, nearly all in halides, and a like calculation of neutral oxygen vacancies was 0.8 eV off; those tests had no host whose gap r²SCAN closes."}, "caution": "Some of these results are doubtful; see the notes after them.", "values": {"host_band_gap_eV": 0.31, "stable_charges": [0, -1], "transition_levels": [{"charges": "0/-1", "above_valence_band_eV": 0.0, "below_conduction_band_eV": 0.3, "kind": "shallow acceptor"}], "formation_energy_with_fermi_level_at_valence_band_top_eV": {"0": 0.78, "-1": 0.79}, "formation_energy_with_fermi_level_in_mid_gap_eV": 0.63, "growth_for_these_energies": {"favours_the_defect": "most", "chemical_potentials_from_elements_at_0_K_eV": {"Sb": 0.0, "Se": -0.75}, "in_equilibrium_with": ["the phases into which the crystal would decompose, in its place", "elemental Sb", "solid InSe from the Materials Project"]}}, "structure": {"cell": {"a": 9.465, "b": 4.065, "c": 17.705, "beta": 100.79}, "sites": [["In", "2e", 0.0172, 0.25, 0.1048], ["In", "2e", 0.0679, 0.25, 0.6253], ["In", "2e", 0.328, 0.25, 0.967], ["In", "2e", 0.4709, 0.25, 0.7725], ["In", "2e", 0.6471, 0.25, 0.4529], ["In", "2e", 0.8187, 0.25, 0.6873], ["Se", "2e", 0.1218, 0.25, 0.8412], ["Se", "2e", 0.1637, 0.25, 0.4938], ["Se", "2e", 0.2429, 0.25, 0.2262], ["Se", "2e", 0.5307, 0.25, 0.0933], ["Se", "2e", 0.5559, 0.25, 0.5926], ["Se", "2e", 0.7539, 0.25, 0.3192], ["Se", "2e", 0.8303, 0.25, 0.9674]], "relaxed_in": "r²SCAN+rVV10", "starting_structure": "a calculated one from the Materials Project"}, "ground_state": {"method": "r²SCAN+rVV10", "program": "our DFT code", "energy_above_hull_meV_per_atom": 16, "magnetic_order": "none"}, "notes_on_the_results": {"notes": ["Charges from +1 to −1 were calculated, in a supercell of 78 atoms whose images lie 9.5 Å apart. There, at one mean-value k-point, away from Γ, VASP relaxed nine defect structures with PBEsol, and then, with r²SCAN+rVV10, the best at each charge that the defect held. A relaxation stops, often at its first step in the second functional, once it is predicted to gain under 4 meV more in the first or 8 meV in the second, and that gain is counted. One that runs out of steps may have up to 50 meV left. The size correction (after Kumagai and Oba) uses a static permittivity of 24 to 55 by axis, from our DFT code's perturbation theory with r²SCAN. That functional gives this crystal a direct gap of only 0.06 eV, so the permittivity is a rough one, from a coarse k-mesh that avoids the points of high symmetry. Of three sites it is on the one that is lowest at a charge of −1, by 0.27 and 0.39 eV in PBEsol. Its other charges were started only there, and on another site its levels may differ. Of the seven sites that Se has, only three were calculated.", "Aligned by the mean electrostatic potential, HSE06's valence-band top lies 0.14 eV below r²SCAN+rVV10's, and its conduction-band bottom 0.14 eV above r²SCAN+rVV10's, whose gap is 0.03 eV with the supercell's settings. Since its bands meet or nearly do, r²SCAN+rVV10's edges needn't be the same states as HSE06's, so whatever rests on them is rough. Unless it is said below, a deep level stays put while those edges move, so its depth changes by that edge's shift.", "The level (0/−1) is shallow: no deeper state of its hole was found by a search that began in PBEsol, and a hydrogen-like model with a calculated band mass of 0.32 free-electron masses binds it by under 0.01 eV.", "At a charge of −1, it has 5 In at 2.80 to 3.29 Å, where Se had 5 In at 2.67 to 3.38 Å, and lies 0.3 Å off the site.", "These energies put the crystal 16 meV per atom above its competing phases of other formulas, which is within the functional's error, so it is taken as level with them, which narrows the chemical potentials' range or fixes them.", "With the Fermi level at the valence-band top, the formation energy is 1.04 eV at a charge of +1. By these runs that charge is never stable, and in a larger cell the defect may not keep it.", "With so narrow a gap in r²SCAN the bands are far from parabolic, so the band mass is rough, and so is a shallow level's depth. Only the nearest neighbours are listed, so longer bonds may be left out.", "The remaining notes are on the crystal's structure and ground state.", "The ground state's bands, in r²SCAN+rVV10, touch or overlap only slightly, and that functional can close a real gap."]}, "run_times": {"this_property": ["Our DFT code, r²SCAN single point (26 atoms, 16 k-points): 12 s on 4 vCPUs (AMD EPYC 9R05).", "Our DFT code, r²SCAN single point (26 atoms, 60 k-points): 17 s on 16 vCPUs (AMD EPYC).", "Our DFT code, r²SCAN single point with band energies, 4 runs (26 atoms): from 14 s (36 k-points, bands at 22 k-points) to 46 s (36 k-points, bands at 113 k-points) on 16 vCPUs (AMD EPYC), summing to 98 s.", "Our DFT code, HSE06 single point with band energies, 2 runs (26 atoms, 18 k-points): 5.1 min (bands at 5 k-points) and 6.7 min (bands at 2 k-points) on 32 vCPUs (AMD EPYC).", "Our DFT code, r²SCAN DFPT permittivity and Born charges with their ground state (26 atoms, 18 k-points): 13 min on 16 vCPUs (AMD EPYC).", "Our DFT code, r²SCAN DFPT Γ-point phonons with their ground state (26 atoms, 18 k-points): 97 min on 16 vCPUs (AMD EPYC).", "pydefect, finite-size charge corrections, 8 runs: 2 to 3 s each on 4 vCPUs, summing to 21 s.", "Its runs, timed or not, include those on the perfect crystal, and any on an element, but not those behind its hull of competing phases."]}}